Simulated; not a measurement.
{"fragment": "HCl", "formula": "HCl", "covered_by": "N*, 9 in the cell, or 7.2 a nm²", "face": "tetragonal WSi₂(112)", "about": "Part of a network of reactions for the thermal atomic layer deposition of WSi2 on itself. The slab was cut from the crystal at rev-vdW-DF2's lattice (a = 3.226, c = 7.858 Å), and is 8.4 Å thick, with its lowest 57% of atoms held and Si outermost. In rev-vdW-DF2 it had the lowest surface energy of 19 endings of 9 low-index faces that aren't polar, each in its smallest cell, at chemical potentials midway between those of the film's equilibria with its two neighbouring solids. In rev-vdW-DF2's tests of this slab with Cl, CO and an adatom, a finer k-mesh than the energies' moved an energy of adsorption by up to 0.005 eV (0.3%), a wider cell (where the site was the same) by 0.04 eV (2.4%), and more held layers by 0.09 eV (5.5%), where the percentages are of those energies' mean size. Its outer atoms shift off their symmetric places, in patterns that lie within 0.02 eV a cell of one another. The film is taken to be this form of the crystal, though it may grow in another, or be amorphous.", "method": "Plane-wave PAW DFT in our DFT code. rev-vdW-DF2 made the structures and vibrations, from starts that learned potentials proposed, and r²SCAN+rVV10, optB88-vdW and RPBE are single points on those structures. optB88-vdW is close kin to rev-vdW-DF2, so their agreement shows little. RPBE has no dispersion, so it binds large fragments too weakly, to the slab and to each other. A star marks what is adsorbed. Energies are electronic, with no zero-point energy unless they say so. PET-MAD ran with D3 dispersion. The slab is W24Si60, with its lowest 48 atoms held, in a cell of 1.24 nm² by 25 Å, with a dipole correction. Its k-mesh is 2×2 shifted for structures and 3×3 for energies, which are extrapolated from a Gaussian smearing of 0.2 eV. Each energy had a search for lower electronic states. rev-vdW-DF2's also tested for a magnet, and the other methods have spin only where it found one. In a bond or a structure the slab's atoms are marked (s) and the layer's (l), and z is from the slab's highest atom under the layer alone. Atoms count as bonded within 1.22 times the sum of their covalent radii plus 0.1 Å, and hollows of different stacking aren't told apart. Wavenumbers are with the slab held still, so by the reduced mass the stretch of a bond to one of its atoms is too low, by up to about half where that atom is much the lighter. The layer is held still too, so the stretch of a heavy atom's bond to one of its light atoms can be several times too low. The layer's copies are spectators, and whatever the equation names is added to them. Every structure has that same count, which stay whole on the slab but are arranged anew, and its energy is taken against the layer alone, as its own search arranged it, which needn't be the lowest way. What is added can squeeze the spectators into the rest of a small cell, which can cost more than on a wide face at this coverage. Only a metal atom that is added, bare or in a complex, may bond to spectators, and not if one of its ligands is their like. Any other bond to one counts as another species, and so as another step. Whether such a layer would form, or last at a process's temperature, isn't tested here.", "the_layer_alone_in_rev-vdW-DF2": {"copies_by_their_bonds": {"N to 2 Si and 1 W": 7, "N to 3 Si": 2}, "it_rebuilds_the_face": "It moves atoms of the slab by up to about 1.2 Å."}, "known_errors": ["Against 9 binding energies of H, O and small molecules on Ru, Rh and Ir, derived from measurements, the mean absolute error was 0.33 eV (29% of the mean size) in rev-vdW-DF2, 0.49 (43%) in r²SCAN+rVV10, 0.33 (29%) in optB88-vdW and 0.29 (25%) in RPBE. In rev-vdW-DF2, all of them were too strong. RPBE's error is mostly that of NH₃ and two alkanes, which it binds too weakly or not at all. In rev-vdW-DF2, 7 differences between them of over 0.2 eV (0.61 on average) were 25% off, and 100% had the right sign. So rev-vdW-DF2 missed our pass mark (0.2 eV and 25%, with differences under 50% off and 85% right in sign). Trends between faces are barely tested. No measured case had a halogen, a precursor or a large ligand, or was on Mo or a compound.", "That check is of clean faces. Among spectators only two values were checked, water's binding among O on Ru and CO's barrier to burning among O on Rh (with 0.44 of a layer, against the measured 0.5), and the mean absolute error was 0.18 eV (20% of the mean size) in rev-vdW-DF2, 0.33 (37%) in r²SCAN+rVV10, 0.18 (21%) in optB88-vdW and 0.27 (30%) in RPBE. These are too few for a pass.", "A lower arrangement may exist. A fragment that is no step's reactant has seldom had such a start.", "Of 161 random states and tops on covered faces, a search twice as long from another seed found one lower by over 0.1 eV for 29 (18%), by 1.12 eV at most, and only a higher one for 25. It found one for 1 of the 2 that had none.", "In 14 random cases with no spin in the narrower cells, VASP's r²SCAN+rVV10 gave the saddles' heights over their two ends within 0.008 eV of this program's on average (1.0% of their mean size), and 0.04 eV at worst."], "search": "The learned potential PET-MAD relaxed 124 starts, and then 64 changes to the lowest. Some were set aside, as it bonded to a spectator (66 starts); it broke up (7 starts); one of the slab's atoms left its site (1 start). Another learned potential relaxed the lowest again. DFT relaxed 5 of the proposed structures.", "reaction": "HCl(g) → HCl*", "its_energy_eV": {"covered": {"rev-vdW-DF2": -0.31, "r²SCAN+rVV10": -0.36, "optB88-vdW": -0.34, "RPBE": 0.01, "range": "0.37 eV, 145% of their mean size (0.05 eV without RPBE)", "signs": "too near zero to tell"}, "clean": {"rev-vdW-DF2": -0.27, "r²SCAN+rVV10": -0.29, "optB88-vdW": -0.3, "RPBE": 0.02}}, "rise_from_the_clean_face_eV": {"rev-vdW-DF2": -0.04, "r²SCAN+rVV10": -0.07, "optB88-vdW": -0.04, "RPBE": -0.01, "range": "0.06 eV, of values near zero (0.03 eV without RPBE)", "signs": "too near zero to tell"}, "in_rev-vdW-DF2": {"bonded": "no bond to the slab", "bonded_on_the_clean_face": "no bond to the slab", "bonds_to_the_slab_Å": "none, and the nearest contact is 2.77 Å", "own_bonds_Å": {"Cl1–H2": 1.3}, "bader_charge_e": 0.05, "bader_charges_e": {"Cl1": -0.24, "H2": 0.29}, "work_function_eV": {"the_layer_alone": 4.98, "with_it": 4.52}, "wavenumbers_cm-1": "33 50 87 210 382 2795", "to_the_nearest_spectators_Å": ["Cl1–N(l) 3.21", "Cl1–N(l) 3.41", "Cl1–N(l) 3.53"], "structure_Å": "Cl1 0.00 0.00 2.43; H2 -0.39 -1.06 3.06; N(l) 0.74 2.06 0.08; N(l) -2.09 -1.29 0.06; N(l) 0.35 -2.78 0.28"}, "doubts": ["Some of these results are doubtful; see the notes after them."], "notes_on_the_results": {"doubts": ["HCl*, with the layer, moves an atom of the slab by about 1.19 Å, so it doesn't simply lie on the face as that was cut.", "In rev-vdW-DF2 2 of 5 starts of HCl* didn't stay as they were. The lowest of those became Cl* + H*, 2.08 eV below the given state, which may be short-lived."]}, "run_times": ["a search for a fragment's layers with the learned potential PET-MAD (102 atoms): 2,433 s on 16 vCPUs (AMD EPYC).", "anneals by molecular dynamics, and relaxations with a learned potential, and not DFT (93 atoms): 105 s on one shared H100.", "relaxations with a learned potential, and not DFT, 2 runs (93 to 95 atoms): 2 s each on one shared H100.", "rev-vdW-DF2 relaxation of a slab in our DFT code, 9 runs (93 to 95 atoms): 72 to 549 s each on 16 vCPUs (AMD EPYC, Intel Xeon).", "rev-vdW-DF2 single point on a slab in our DFT code, with a search for lower electronic states, 4 runs (93 to 95 atoms): 45 to 231 s each on 16 vCPUs (AMD EPYC, Intel Xeon).", "a search for a fragment's poses with the learned potential PET-MAD (86 atoms): 154 s on 16 vCPUs (AMD EPYC).", "a search for a fragment's poses among spectators with the learned potential PET-MAD (95 atoms): 584 s on 16 vCPUs (AMD EPYC).", "r²SCAN+rVV10 single point on a slab in our DFT code, with a search for lower electronic states, 2 runs (93 to 95 atoms): 95 to 230 s each on 16 vCPUs (AMD EPYC, Intel Xeon).", "optB88-vdW single point on a slab in our DFT code, with a search for lower electronic states, 2 runs (93 to 95 atoms): 59 to 130 s each on 16 vCPUs (AMD EPYC, Intel Xeon).", "RPBE single point on a slab in our DFT code, with a search for lower electronic states, 2 runs (93 to 95 atoms): 23 to 30 s each on 16 vCPUs (AMD EPYC).", "rev-vdW-DF2 force constants of an adsorbate by finite differences in our DFT code (95 atoms): 197 s on 16 vCPUs (AMD EPYC)."]}